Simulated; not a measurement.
{"formula": "Cu2HgGeS4", "space_group": "Pmn2_1", "property": "quasiparticle band gap", "method": {"name": "G₀W₀ from r²SCAN with the DFT code's correction for the incomplete basis, without phonons or spin–orbit coupling, but for the values that name the coupling", "program": "The DFT code, with the basis correction from", "known_error": "In our tests on 40 compounds of Cu, G₀W₀ from r²SCAN with the basis correction and the self-energy's diagonal alone missed 26 measured band gaps by 0.3 eV on average (by 14% in the median) and by 0.8 at worst, and was too wide in 6 and too narrow in 20. It lay from 0.19 eV below to 0.78 eV above the 14 measured optical gaps, which excitons can lower, and differed from them by 7% in the median. Spin–orbit coupling was included in those tests."}, "notes": ["For the gap with spin–orbit coupling, each band edge is moved as the coupling moves it in r²SCAN."], "structure": {"cell": {"a": 7.704, "b": 6.544, "c": 6.316}, "sites": [["Cu", "4b", 0.2495, 0.1698, 0], ["Hg", "2a", 0, 0.3448, 0.4947], ["Ge", "2a", 0, 0.6776, 0.0033], ["S", "2a", 0, 0.3432, 0.091], ["S", "2a", 0, 0.7088, 0.6479], ["S", "4b", 0.2297, 0.8446, 0.1382]], "relaxed_in": "r²SCAN", "starting_structure": "a calculated one from the Materials Project"}, "values": {"band_gap_eV": 1.01, "gap_type": "direct", "valence_top_at": "Γ", "conduction_bottom_at": "Γ", "least_direct_gap_eV": 1.01, "numerical_error_eV": 0.26, "quasiparticle_weight_at_valence_top": 0.67, "quasiparticle_weight_at_conduction_bottom": 0.73, "gap_between_the_same_states_in_r²SCAN_eV": 0.36, "gap_between_the_same_states_with_bare_exchange_eV": 8.6, "band_gap_with_spin_orbit_eV": 1.0, "least_direct_gap_with_spin_orbit_eV": 1.0}, "measured": ["Measured: band gap 1.6 eV (high-temperature orthorhombic)."], "ground_state": {"method": "r²SCAN", "program": "dft", "energy_above_hull_meV_per_atom": 1, "band_gap_eV": 0.36, "band_gap_with_spin_orbit_eV": 0.34, "magnetic_order": "none"}, "notes_on_the_results": {"notes": ["On 64 k-points, with the screening and the empty bands cut off at 100 eV, G₀W₀'s gap is an unconverged 0.61 eV between the final edge states. Extrapolating the mesh, from 32 and 64 points, changes that by +0.06 eV. The DFT code's own correction for the incomplete basis, taken from two further runs on that finer mesh, one without it and one with it and with the program's own choice of bands and screening cutoff, changes it by +0.34 eV. The numerical error is about ±0.26 eV, mostly from the basis. The basis's share of that error isn't measured for this crystal, but is taken as 40% of the correction, and at least 0.25 eV.", "The compact d levels of Cu converge very slowly with the basis in GW, so where they form a band edge, the gap rests on the DFT code's correction for that basis, and may be off by a few tenths of an eV.", "Spin–orbit coupling changes r²SCAN's gap by under 0.02 eV.", "With the coupling, r²SCAN's least direct gap is 0.34 eV. Its bands are taken not to be inverted, since the states on the gap's two sides don't exchange their weights on the elements.", "As is usual, this G₀W₀ takes only the self-energy's diagonal, and linearises the quasiparticle equation. The weights Z are from the runs without the basis correction.", "The DFT code gives the quasiparticle levels and their correction for the basis, and our own scripts extrapolate them in k-points and interpolate them onto a denser mesh of k-points."]}, "run_times": {"this_property": ["G₀W₀@r²SCAN quasiparticle energies with their ground state, 2 runs (16 atoms, 819 bands, 100 eV screening cutoff): 36 s (16 k-points) and 86 s (32 k-points) on 16 vCPUs (AMD EPYC).", "G₀W₀@r²SCAN quasiparticle energies with their ground state (16 atoms, 64 k-points, 819 bands, 100 eV screening cutoff): 2.6 min on 60 vCPUs (Intel Xeon).", "r²SCAN single point with band energies, 3 runs (16 atoms): from 20 s (48 k-points, bands at 9 k-points) to 29 s (72 k-points, bands at 12 k-points) on 4 vCPUs (AMD EPYC), summing to 77 s.", "G₀W₀@r²SCAN quasiparticle energies without the basis correction, with their ground state (16 atoms, 64 k-points, 819 bands, 100 eV screening cutoff): 13 min on 4 vCPUs (Intel Xeon).", "G₀W₀@r²SCAN quasiparticle energies with the basis correction, with their ground state (16 atoms, 64 k-points, 511 bands, 100 eV screening cutoff): 11 min on 4 vCPUs (Intel Xeon).", "r²SCAN+SOC single point with band energies, 2 runs (16 atoms, 48 k-points): 32 s (bands at 9 k-points) and 37 s (with a search for the band edges over many further k-points) on 16 vCPUs (AMD EPYC).", "Together these used 5.1 vCPU-hours."]}}